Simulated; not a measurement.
{"formula": "Zr2TiGa2", "space_group": "P4/mbm", "property": "relaxed structure and formation energy", "method": {"name": "r²SCAN", "program": "dft", "known_error": "On alloys and other crystals with few anions or none in our tests, it missed measured formation enthalpies by 0.05 eV per atom and volumes by 1.5% on average. Its competing phases and elements may have used any of our builds. Put on one zero, their energies agreed within 0.13 meV per atom in nine of ten, but about one magnetic run in fifty ended in another state."}, "notes": ["A learned potential took the relaxation's first steps, and DFT finished it. No distortion of lower symmetry was looked for, except any that an order of spins or orbitals brings, so the crystal may be unstable against one.", "The hull is built from a list of measured and predicted phases of these elements, in the same method. Most of those were relaxed by a learned potential and then loosely by DFT, which in a few left the potential's cell as it was.", "In our tests the cohesive energies of 22 transition metals missed by 0.4 eV per atom on average, and a compound carries its elements' errors in proportion.", "The states at the Fermi level are averaged over about 0.1 eV.", "The formation energy is relative to ω-Zr (lower in r²SCAN than its usual form), ω-Ti (lower in r²SCAN than its usual form) and α-Ga.", "Our list of phases has no other structure of this formula, so none was compared.", "r²SCAN can give a metal moments that are too large, or that the real one lacks, and can choose the wrong order."], "structure": {"cell": {"a": 7.088, "c": 3.784}, "sites": [["Zr", "4g", 0.1769, 0.6769, 0], ["Ti", "2b", 0, 0, 0.5], ["Ga", "4h", 0.3755, 0.8755, 0.5]], "relaxed_in": "r²SCAN", "before_relaxation": {"source": "a calculated one from the Alexandria database", "space_group": "P4/mbm", "cell": {"a": 7.082, "c": 3.815}, "sites": [["Zr", "4g", 0.1756, 0.6756, 0], ["Ti", "2b", 0, 0, 0.5], ["Ga", "4h", 0.373, 0.873, 0.5]]}}, "values": {"formation_energy_eV_per_atom": -0.614, "energy_above_hull_meV_per_atom": 4, "cohesive_energy_eV_per_atom": 4.96, "band_gap_eV": 0.0, "states_at_fermi_level_per_eV_per_atom": 0.65, "unenhanced_sommerfeld_coefficient_mJ_per_K2_per_mol_of_atoms": 1.52, "density_g_per_cm3": 6.46, "volume_Å3_per_atom": 19.01, "magnetic_order": "antiferromagnetic", "kind_of_order_is_decided_in_this_method": true, "net_moment_μB_per_formula_unit": 0.0, "dimensions_of_bonding": 3, "is_polar": false, "nearest_neighbours_Å": {"Ga–Ga": 2.5, "Zr–Ga": 2.75, "Ti–Ga": 2.8}, "neighbours": {"Zr": "6 Ga (2 at 2.75 and 4 at 2.88 Å), 4 Ti at 3.22 Å and 7 Zr (1 at 3.55, 4 at 3.69 and 2 at 3.78 Å)", "Ti": "4 Ga at 2.80 Å and 8 Zr at 3.22 Å [distorted cuboctahedron]", "Ga": "1 Ga at 2.50 Å, 6 Zr (2 at 2.75 and 4 at 2.88 Å) and 2 Ti at 2.80 Å"}, "shortest_distances_of_other_pairs_Å": {"Ti–Ti": 3.78}, "lowest_mixture_of_other_formulas": [{"formula": "Zr3Ti2Ga3", "space_group": "P6_3/mcm", "share_of_atoms": 0.8, "formation_energy_eV_per_atom": -0.591, "structure_is_from": "the Materials Project"}, {"formula": "ZrGa", "space_group": "I4_1/amd", "share_of_atoms": 0.2, "formation_energy_eV_per_atom": -0.724, "structure_is_from": "the Materials Project"}], "energy_above_that_mixture_meV_per_atom": 4}, "notes_on_the_results": {"notes": ["The relaxed crystal is itself among the listed phases, one from Alexandria."]}, "run_times": {"relaxation_and_ground_state": ["The learned potential PET-MAD, first guess at the structure, which DFT may not use (10 atoms): 13 s on 4 vCPUs (AMD EPYC).", "r²SCAN single point, 7 runs (10 atoms): from 8 s (224 k-points, light settings) to 30 s (448 k-points, spin-polarised) on 4 vCPUs, summing to 2.0 min.", "r²SCAN single point, 7 runs (20 atoms, spin-polarised): from 11 s (128 k-points, light settings) to 26 s (250 k-points) on 16 vCPUs (AMD EPYC), summing to 2.1 min.", "r²SCAN relaxation, 2 runs (spin-polarised): 15 s (10 atoms, 192 k-points, 5 steps) and 30 s (20 atoms, 96 k-points, 4 steps) on 16 vCPUs (AMD EPYC).", "r²SCAN single point with band energies (20 atoms, 250 k-points, bands at 88 k-points, spin-polarised): 54 s on 16 vCPUs (AMD EPYC).", "Together these used 70 vCPU-minutes."]}}